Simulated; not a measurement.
{"material": "amorphous SiO₂/largely crystalline HfO₂ with an oxide layer of 75% Th and 25% B", "family": "dipole layers between amorphous silica and largely crystalline hafnia", "design": {"dopant": "B", "codopant": "Th", "share": 75}, "added_cations_1e14_per_cm2": {"B": 1.81, "Th": 5.44}, "method": "Learned potentials made this structure. NEP89 quenched the two films, and PET-MAD relaxed them, and then, with every mass set to 25 u, melted the middle of the stack at 5000 K, held it at 3200 K for 4.5 ps, cooled it to 1400 K in 9 ps and then to 100 K, and relaxed it. r²SCAN at 500 eV (PAW, Γ point, dipole correction) then relaxed it for up to 12 steps, towards 0.12 eV/Å. Atoms tagged 0 stayed where the potentials put them, and those tagged 2 moved as one body. The undoped stacks' and crystalline oxides' values were calculated beforehand in the DFT code, with the same PAW files. A threshold shift is the vacuum step of a blank, which is the same stack with a layer of HfO₂, less this stack's.", "check_against_measurements": "This method missed its check: for six elements, differences between mean shifts were 0.32 V off, where 0.25 was allowed and predicting no change gives 0.44. That supports a large change's direction, and not its size. The other quantities are unchecked. No measured shift was compared for B. No measured shift was compared for Th.", "limits": "There is no silicon channel, gate metal or fixed charge, and the layer was put at the interface by hand. The potentials have no explicit long-range electrostatics. PET-MAD's energies favour large dipoles more than r²SCAN's do, so it probably exaggerates differences between layers. The slab's free faces can set its gap. The melt's height is fixed by an assumed volume for each oxide, which the added thickness mostly repeats.", "note": "This is one small glass. Its step scatters from glass to glass by 0.6 to 1.2 V, depending on the layer, so only the mean of many is a prediction. A state's shares are as the DFT code divides it among the atoms, and another division would give other shares.", "zero_of_the_shifts": "The blank only adds HfO₂ to HfO₂, which should shift nothing, yet its vacuum step lies 0.26 ± 0.05 V from that of the stack with no layer, for an unknown cause. So the zero of these shifts is unsure by about that much, and those from the blank were mostly more negative than the measured ones.", "threshold_shift_of_all_cells_V": {"mean": -0.376, "standard_error": 0.064, "cells": 128, "mean_from_the_stack_with_no_layer": -0.111}, "r2SCAN": {"vacuum_step_hafnia_less_silica_eV": -1.604, "slab_gap_eV": 4.164, "highest_filled_state_shares": {"O": 0.95, "Si": 0.0, "Hf": 0.04, "B": 0.0, "Th": 0.01}, "lowest_empty_state_shares": {"O": 0.4, "Si": 0.0, "Hf": 0.6, "B": 0.0, "Th": 0.0}, "threshold_shift_V": -0.004, "largest_force_left_eV_per_angstrom": 0.104, "dopants": {"B": {"effective_coordination_number": 2.97, "oxygen_bond_angstrom": 1.374, "share_of_its_oxygens_on_Si": 0.33, "share_of_its_oxygens_on_Hf": 0.67}, "Th": {"effective_coordination_number": 5.66, "oxygen_bond_angstrom": 2.323, "share_of_its_oxygens_on_Si": 0.44, "share_of_its_oxygens_on_Hf": 0.64}}, "Si_O_Si_bridges": 40, "oxygens_on_one_Si": 16, "O_O_bonds": 0}, "structure_from_the_learned_potentials": {"cell_angstrom": [10.5, 10.5, 29.0], "elements": "O O O Si O Si O Si O O O Si Si O Si O Si O O Si O O O Si Si O O O Si Si O Si O Si O Si O Si O Si O O Si O Si O O O O Si O O O O O O O O O O Si O Si O Si O O O O O Si O Hf Hf O Hf O O O O O O Hf O Hf Hf O Hf O Hf O O O O O Hf Hf Hf O O Hf O Hf O O O O Hf Hf O O O Hf O O O Hf O O Hf O O O Hf O O O O O O Hf O Hf O O O Hf O O Hf O O Hf O O B O Th O O O Th Th O O O Th B O O O O Th O O Th O", "tags": "11101001101000111110100100000011100101010110010010110101001111001000111022211212212212111122111211121212112121212212112221222121211121221212122111111111111111111111111", "positions_angstrom": [[2.675, 5.78, 9.783], [3.628, 0.934, 11.845], [4.644, 0.17, 9.671], [3.048, 6.274, 8.272], [5.752, 5.724, 9.615], [3.704, 4.766, 5.806], [3.866, 1.414, 7.317], [3.394, 10.259, 10.736], [0.578, 8.198, 11.644], [5.513, 8.206, 5.192], [7.022, 5.051, 11.916], [8.765, 9.824, 6.124], [5.03, 0.634, 8.134], [2.208, 0.648, 5.368], [1.88, 8.65, 12.533], [6.388, 7.298, 12.404], [5.64, 7.146, 8.836], [6.559, 9.872, 11.832], [8.355, 1.474, 9.736], [8.962, 6.721, 6.316], [4.133, 10.014, 14.167], [8.94, 5.704, 7.595], [10.147, 10.12, 5.28], [1.06, 4.181, 13.402], [7.987, 1.631, 8.111], [7.657, 6.452, 5.345], [0.04, 3.918, 8.752], [5.44, 9.821, 7.242], [5.764, 9.775, 5.635], [8.961, 4.293, 8.392], [3.218, 8.84, 11.529], [6.931, 8.407, 11.318], [0.59, 1.476, 8.721], [3.611, 1.467, 5.716], [2.461, 5.691, 5.203], [5.01, 9.172, 15.251], [8.666, 0.412, 7.314], [9.158, 1.508, 11.191], [1.766, 6.825, 7.45], [0.845, 10.385, 8.842], [6.324, 6.992, 7.389], [8.108, 4.473, 9.72], [2.562, 4.654, 10.964], [6.371, 1.542, 8.184], [6.106, 6.777, 5.784], [9.563, 0.024, 11.681], [8.414, 3.063, 7.462], [5.112, 5.533, 5.38], [2.13, 10.332, 9.783], [1.471, 6.856, 5.841], [6.291, 8.224, 9.827], [10.193, 9.45, 9.473], [4.819, 0.511, 5.04], [1.263, 4.926, 11.952], [8.879, 8.308, 6.72], [5.909, 3.208, 10.392], [3.632, 4.993, 7.427], [3.628, 3.132, 5.394], [2.138, 7.708, 13.821], [10.439, 2.465, 11.03], [9.865, 9.066, 11.02], [8.529, 8.174, 11.151], [1.202, 9.896, 5.786], [1.726, 8.403, 5.307], [6.641, 4.617, 10.378], [1.096, 9.805, 7.391], [4.09, 7.516, 8.47], [7.354, 10.024, 5.308], [8.157, 2.107, 12.311], [2.225, 3.266, 10.116], [0.753, 2.794, 9.66], [10.402, 6.494, 5.574], [4.036, 9.497, 23.526], [9.293, 9.492, 23.538], [5.183, 0.744, 23.96], [5.37, 9.406, 19.836], [1.61, 0.77, 20.342], [0.257, 2.492, 22.142], [1.297, 7.66, 20.305], [5.508, 5.996, 22.141], [5.179, 4.246, 23.956], [4.201, 5.91, 15.765], [4.032, 5.993, 23.526], [8.039, 2.492, 21.955], [7.147, 0.79, 17.193], [1.374, 0.744, 22.424], [1.55, 4.602, 20.247], [0.254, 6.214, 19.259], [6.109, 4.162, 16.52], [7.572, 6.127, 19.721], [0.26, 9.493, 22.143], [8.034, 5.995, 21.955], [5.392, 1.771, 17.804], [2.002, 2.833, 13.368], [6.649, 9.498, 18.341], [1.369, 7.742, 22.42], [5.804, 3.637, 18.482], [2.11, 2.687, 19.694], [8.881, 10.265, 17.749], [2.743, 0.748, 23.899], [2.223, 9.409, 19.74], [10.436, 7.738, 23.954], [3.524, 5.896, 19.705], [5.178, 7.744, 23.957], [5.826, 10.432, 15.947], [9.29, 4.905, 19.703], [7.997, 0.744, 23.917], [6.29, 6.158, 16.056], [4.033, 2.493, 23.528], [5.462, 5.786, 18.823], [2.782, 5.99, 21.937], [2.279, 2.117, 17.833], [1.37, 4.242, 22.421], [2.788, 9.504, 21.938], [1.428, 9.737, 17.964], [5.514, 9.496, 22.147], [8.851, 2.74, 19.961], [6.056, 7.961, 15.199], [2.739, 4.245, 23.894], [9.291, 2.489, 23.538], [0.254, 5.991, 22.138], [7.776, 6.336, 17.648], [7.994, 7.744, 23.912], [6.624, 4.244, 22.437], [10.436, 4.24, 23.956], [8.404, 5.603, 15.609], [2.786, 2.491, 21.938], [0.13, 2.698, 18.965], [2.74, 7.746, 23.889], [6.72, 7.876, 20.376], [8.351, 9.59, 19.715], [3.856, 10.468, 19.15], [9.288, 5.99, 23.537], [6.65, 0.392, 20.399], [7.993, 4.243, 23.911], [8.043, 9.501, 21.956], [2.611, 0.947, 13.815], [10.44, 0.741, 23.958], [3.886, 7.937, 19.861], [6.628, 0.745, 22.441], [7.697, 2.492, 18.405], [5.513, 2.494, 22.148], [6.623, 7.745, 22.438], [1.549, 0.688, 15.573], [5.925, 2.727, 13.594], [6.559, 6.011, 12.775], [1.856, 5.031, 14.599], [4.115, 4.081, 14.205], [6.304, 5.495, 14.048], [3.822, 4.535, 11.979], [10.037, 3.887, 13.801], [3.617, 0.624, 16.894], [5.937, 1.49, 11.72], [1.451, 10.129, 12.994], [9.193, 7.598, 19.603], [8.397, 1.759, 15.863], [7.978, 3.416, 14.37], [8.891, 6.045, 16.812], [6.91, 4.167, 20.242], [2.224, 6.204, 18.224], [3.795, 8.692, 16.309], [9.297, 0.762, 20.106], [2.26, 6.935, 15.892], [10.188, 6.228, 17.22], [3.925, 3.783, 19.396], [0.159, 1.048, 17.284], [3.798, 2.132, 15.169]]}, "structure_after_r2SCAN": {"cell_angstrom": [10.5, 10.5, 29.0], "elements": "O O O Si O Si O Si O O O Si Si O Si O Si O O Si O O O Si Si O O O Si Si O Si O Si O Si O Si O Si O O Si O Si O O O O Si O O O O O O O O O O Si O Si O Si O O O O O Si O Hf Hf O Hf O O O O O O Hf O Hf Hf O Hf O Hf O O O O O Hf Hf Hf O O Hf O Hf O O O O Hf Hf O O O Hf O O O Hf O O Hf O O O Hf O O O O O O Hf O Hf O O O Hf O O Hf O O Hf O O B O Th O O O Th Th O O O Th B O O O O Th O O Th O", "tags": "11101001101000111110100100000011100101010110010010110101001111001000111022211212212212111122111211121212112121212212112221222121211121221212122111111111111111111111111", "positions_angstrom": [[2.641, 5.839, 9.764], [3.543, 1.099, 11.704], [4.646, 0.201, 9.656], [3.048, 6.274, 8.272], [5.788, 5.807, 9.647], [3.704, 4.766, 5.806], [3.866, 1.414, 7.317], [3.375, 10.351, 10.666], [0.556, 8.281, 11.547], [5.513, 8.206, 5.192], [7.05, 5.184, 11.922], [8.765, 9.824, 6.124], [5.03, 0.634, 8.134], [2.208, 0.648, 5.368], [1.859, 8.785, 12.395], [6.255, 7.427, 12.237], [5.642, 7.196, 8.823], [6.564, 9.991, 11.758], [8.364, 1.508, 9.719], [8.962, 6.721, 6.316], [4.08, 10.296, 13.979], [8.94, 5.704, 7.595], [10.147, 10.12, 5.28], [1.012, 4.428, 13.327], [7.987, 1.631, 8.111], [7.657, 6.452, 5.345], [0.04, 3.918, 8.752], [5.44, 9.821, 7.242], [5.764, 9.775, 5.635], [8.961, 4.293, 8.392], [3.24, 8.943, 11.473], [6.898, 8.529, 11.216], [0.626, 1.526, 8.678], [3.611, 1.467, 5.716], [2.461, 5.691, 5.203], [4.951, 9.481, 15.08], [8.666, 0.412, 7.314], [9.117, 1.553, 11.185], [1.766, 6.825, 7.45], [0.817, 10.432, 8.81], [6.324, 6.992, 7.389], [8.117, 4.486, 9.73], [2.518, 4.742, 10.943], [6.371, 1.542, 8.184], [6.106, 6.777, 5.784], [9.477, 0.063, 11.692], [8.414, 3.063, 7.462], [5.112, 5.533, 5.38], [2.104, 10.343, 9.737], [1.471, 6.856, 5.841], [6.291, 8.355, 9.717], [10.121, 9.56, 9.44], [4.819, 0.511, 5.04], [1.204, 5.123, 11.862], [8.879, 8.308, 6.72], [5.9, 3.284, 10.436], [3.632, 4.993, 7.427], [3.628, 3.132, 5.394], [2.133, 7.873, 13.685], [10.449, 2.444, 11.024], [9.809, 9.138, 10.976], [8.488, 8.223, 11.108], [1.202, 9.896, 5.786], [1.726, 8.403, 5.307], [6.658, 4.677, 10.389], [1.096, 9.805, 7.391], [4.09, 7.516, 8.47], [7.354, 10.024, 5.308], [8.118, 2.216, 12.276], [2.211, 3.325, 10.141], [0.76, 2.812, 9.661], [10.402, 6.494, 5.574], [3.913, 9.977, 23.3], [9.17, 9.972, 23.312], [5.06, 1.224, 23.734], [5.261, 9.861, 19.638], [1.49, 1.248, 20.118], [0.133, 2.972, 21.915], [1.168, 8.134, 20.094], [5.385, 6.476, 21.915], [5.056, 4.726, 23.729], [4.099, 6.195, 15.692], [3.909, 6.473, 23.299], [7.916, 2.972, 21.729], [7.035, 1.182, 16.988], [1.251, 1.224, 22.197], [1.418, 5.057, 20.035], [0.137, 6.656, 19.081], [6.043, 4.482, 16.336], [7.447, 6.575, 19.495], [0.136, 9.973, 21.917], [7.911, 6.475, 21.728], [5.27, 2.151, 17.57], [1.905, 3.065, 13.248], [6.547, 9.94, 18.155], [1.245, 8.222, 22.193], [5.682, 4.004, 18.282], [1.968, 3.14, 19.424], [8.791, 10.681, 17.571], [2.619, 1.228, 23.672], [2.102, 9.875, 19.528], [10.313, 8.218, 23.727], [3.437, 6.346, 19.498], [5.055, 8.224, 23.73], [5.779, 10.752, 15.74], [9.162, 5.348, 19.503], [7.874, 1.224, 23.69], [6.156, 6.502, 15.968], [3.91, 2.973, 23.302], [5.366, 6.223, 18.509], [2.658, 6.47, 21.71], [2.161, 2.524, 17.573], [1.247, 4.722, 22.195], [2.664, 9.984, 21.712], [1.328, 10.188, 17.763], [5.391, 9.977, 21.92], [8.745, 3.187, 19.743], [5.974, 8.255, 15.001], [2.616, 4.725, 23.668], [9.167, 2.969, 23.312], [0.13, 6.471, 21.912], [7.705, 6.768, 17.454], [7.87, 8.224, 23.685], [6.501, 4.724, 22.211], [10.312, 4.721, 23.729], [8.313, 5.974, 15.435], [2.663, 2.971, 21.711], [0.002, 3.157, 18.703], [2.616, 8.226, 23.662], [6.596, 8.323, 20.158], [8.252, 10.04, 19.508], [3.743, 10.913, 18.966], [9.165, 6.47, 23.311], [6.529, 0.869, 20.18], [7.869, 4.723, 23.685], [7.919, 9.981, 21.729], [2.485, 1.177, 13.614], [10.317, 1.221, 23.732], [3.777, 8.378, 19.654], [6.505, 1.225, 22.214], [7.561, 2.899, 18.228], [5.39, 2.974, 21.921], [6.5, 8.225, 22.212], [1.446, 0.96, 15.368], [5.902, 2.985, 13.558], [6.467, 6.184, 12.681], [1.804, 5.26, 14.523], [4.066, 4.331, 14.166], [6.16, 5.748, 13.957], [3.783, 4.693, 11.953], [9.995, 4.153, 13.734], [3.496, 0.95, 16.699], [5.868, 1.582, 11.804], [1.407, 10.265, 12.83], [9.071, 8.038, 19.409], [8.38, 2.125, 15.726], [7.91, 3.777, 14.205], [8.807, 6.453, 16.612], [6.76, 4.631, 20.031], [2.114, 6.644, 18.062], [3.75, 9.027, 16.159], [9.188, 1.217, 19.923], [2.178, 7.245, 15.762], [10.099, 6.64, 17.031], [3.801, 4.231, 19.176], [0.005, 1.492, 17.007], [3.721, 2.321, 14.944]]}, "run_times": ["melt and quench of 2 cells with the learned potential PET-MAD, 64 runs (167 atoms): 2,367 to 5,486 s each on 4 vCPUs (AMD EPYC, Intel Xeon).", "r²SCAN relaxation, 128 runs (167 atoms): 151 to 1,305 s each on 16 vCPUs (AMD EPYC, Intel Xeon).", "HSE06 single point, 4 runs (167 atoms): 779 to 1,494 s each on 16 vCPUs (AMD EPYC, Intel Xeon)."]}